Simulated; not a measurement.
{"formula": "Nb3Sb(PO4)6", "space_group": "R3", "property": "Bader charges", "method": {"name": "r²SCAN, with Bader's analysis of the density", "program": "our DFT code", "known_error": "In our tests on over 100 crystals, our DFT code's and VASP's mean charges of an element differed by 0.01 e in the median, and by about 0.3 e at most, in perchlorates, where our DFT code's match a calculation with all the electrons."}, "notes": ["Sites are numbered by element in the order of the structure's list, and are given only where an element's atoms differ by 0.05 e or more.", "A Bader charge is not an oxidation state: in a salt it's usually smaller, and in an alloy it also counts how the atoms share the space.", "Our own script averages the atoms' charges, and gives any maximum of the density on a bond between two like atoms of a non-metal or metalloid to those atoms.", "The values leave out spin–orbit coupling.", "The remaining notes are on the crystal's structure and ground state.", "The gap in r²SCAN is typically 20 to 30% too narrow, by our tests."], "values": {"mean_charges_e": {"Nb": 3.02, "Sb": 2.27, "P": 3.9, "O": -1.45}, "charges_of_unlike_sites_e": {"O1": -1.45, "O2": -1.44, "O3": -1.43, "O4": -1.51, "O5": -1.42, "O6": -1.51, "O7": -1.4, "O8": -1.42}, "mean_basin_volumes_Å3": {"Nb": 8.9, "Sb": 15.7, "P": 2.8, "O": 16.6}}, "structure": {"cell": {"a": 8.743, "c": 22.339}, "sites": [["Nb", "3a", 0, 0, 0], ["Nb", "3a", 0, 0, 0.2188], ["Nb", "3a", 0, 0, 0.4984], ["Sb", "3a", 0, 0, 0.7199], ["P", "9b", 0.0005, 0.2842, 0.608], ["P", "9b", 0.024, 0.7451, 0.1081], ["O", "9b", 0.0195, 0.1949, 0.5511], ["O", "9b", 0.0456, 0.851, 0.1655], ["O", "9b", 0.0772, 0.8702, 0.0534], ["O", "9b", 0.0866, 0.8262, 0.7698], ["O", "9b", 0.149, 0.4656, 0.9306], ["O", "9b", 0.1746, 0.4441, 0.3268], ["O", "9b", 0.1642, 0.6868, 0.1142], ["O", "9b", 0.1824, 0.4525, 0.6195]], "relaxed_in": "r²SCAN", "starting_structure": "a calculated one from the Alexandria database"}, "ground_state": {"method": "r²SCAN", "program": "our DFT code", "energy_above_hull_meV_per_atom": 0, "magnetic_order": "none"}, "notes_on_the_results": {"notes": ["The basins leave out 7% of the cell, where the density is under 0.001 electrons per bohr³."]}, "run_times": {"this_property": ["Our DFT code, r²SCAN single point with Bader charges (34 atoms, 98 k-points): 25 s on 16 vCPUs (AMD EPYC)."]}}